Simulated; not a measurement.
{"step": "SiHCl2* → SiCl2* + H*", "face": "CsCl-type RuSi(110)", "about": "Part of a network of reactions for the thermal atomic layer deposition of RuSi on itself. The slab was cut from the crystal at rev-vdW-DF2's lattice (a = 2.931 Å), and is 6.3 Å thick, with its lowest 50% of atoms held and Ru and Si outermost. In rev-vdW-DF2 it had the lowest surface energy of 8 endings of 5 low-index faces that aren't polar, each in its smallest cell, at chemical potentials midway between those of the film's equilibria with its two neighbouring solids. In rev-vdW-DF2's tests of this slab with Cl, CO and an adatom, a finer k-mesh than the energies' moved an energy of adsorption by up to 0.03 eV (1.5%), a wider cell (where the site was the same) by 0.02 eV (1.1%), and more held layers by 0.04 eV (2.2%), where the percentages are of those energies' mean size. The film is taken to be this form of the crystal, though it may grow in another, or be amorphous.", "method": "Plane-wave PAW DFT in our DFT code. rev-vdW-DF2 made the structures and vibrations, from starts that learned potentials proposed, and r²SCAN+rVV10, optB88-vdW and RPBE are single points on those structures. optB88-vdW is close kin to rev-vdW-DF2, so their agreement shows little, and RPBE has no dispersion, so it binds large fragments too weakly. A star marks what is adsorbed. Each fragment is alone in its cell on a clean face, where a film that grows is crowded and rough. Energies are electronic, with no zero-point energy unless they say so. The slab is Ru32Si32, with its lowest 32 atoms held, in a cell of 0.97 nm² by 22.5 Å, with a dipole correction. Its k-mesh is 2×2 shifted for structures and 3×3 for energies, which are extrapolated from a Gaussian smearing of 0.2 eV. Each energy had a search for lower electronic states. rev-vdW-DF2's also tested for a magnet, and the other methods have spin only where it found one. Wavenumbers are with the slab held still, so by the reduced mass the stretch of a bond to one of its atoms is too low, by up to about half where that atom is much the lighter. Reactants and products are each at their lowest found, and apart, from runs that aren't among those timed here. Atoms count as bonded within 1.22 times the sum of their covalent radii plus 0.1 Å, and hollows of different stacking aren't told apart.", "search": "The learned potential PET-MAD began 18 scans and 40 guesses with the bonds half made, and refined the lowest, which it also tried at 24 other places. Another learned potential climbed from 32 copies of the lowest tops. DFT tried 1 of the lowest paths, and a lower one may exist. Moves between sites and conformers are taken to be faster than the step. One calculator jumped between all these structures, which is the likely cause of any warning on its trajectory's energy.", "known_errors": ["Against 15 barriers of small molecules on Ru, Rh, Ir and NiAl, derived from measurements (three are those of functionals that match molecular beams, one of them RPBE), the mean absolute error was 0.41 eV (46% of the mean size) in rev-vdW-DF2, 0.50 (55%) in r²SCAN+rVV10, 0.35 (39%) in optB88-vdW and 0.16 (18%) in RPBE. On average rev-vdW-DF2 put the 7 from the gas 0.56 eV (77%) too low, the 5 splittings on the surface 0.29 eV (31%) too low and the 3 recombinations 0.28 eV (22%) too high. In rev-vdW-DF2, 29 differences between them of over 0.2 eV (0.87 on average) were 58% off, and 86% had the right sign. So rev-vdW-DF2 missed our pass mark (0.2 eV and 25%, with differences under 50% off and 85% right in sign). RPBE met it. Trends between faces are barely tested. No measured case had a halogen, a precursor or a large ligand, or was on Mo or a silicide.", "A random 162 steps were searched again on PET-MAD alone, about three times as hard and from another seed. In rev-vdW-DF2 its top was over 0.1 eV lower (about 14% of a typical barrier) in 24, and that much higher in 11. Only 10 of the lower ones were converged saddles that lead to the products, and those were at most 0.5 eV lower.", "As a test of the program alone, VASP made r²SCAN+rVV10 single points on the same structures for 1099 steps of smaller fragments without spin. Its barriers differed from our DFT code's by a mean 0.004 eV (0.6% of their mean size), and by at most 0.03."], "outcome": "The top is a saddle that was converged on DFT's forces, with a negative curvature along its mode. DFT relaxations from its two sides gave the structures before and after it. Those could stop at 0.05 eV/Å, so either may be a shelf and no true minimum.", "top_above_the_reactants_eV": {"rev-vdW-DF2": 0.44, "r²SCAN+rVV10": 0.55, "optB88-vdW": 0.46, "RPBE": 0.5, "range": "0.11 eV, 23% of their mean size (0.11 eV without RPBE)"}, "reaction_energy_eV": {"rev-vdW-DF2": 0.14, "r²SCAN+rVV10": 0.21, "optB88-vdW": 0.14, "RPBE": 0.17, "range": "0.07 eV, 42% of their mean size (0.07 eV without RPBE)", "signs": "agree"}, "rates": {"about": "By transition-state theory, at kT/h over the highest in free energy of the top and the two sides, with no tunnelling, diffusion or count of equivalent paths. Where two fragments meet, a constant is per site, and is to be multiplied by both coverages. The adsorbate's atoms vibrate harmonically on a rigid slab, with imaginary modes and those under 50 cm⁻¹ raised to that, which understates the entropy of what is loosely bound.", "°C": [200, 300, 400], "forward": {"rev-vdW-DF2_zero_point_change_to_the_top_eV": -0.08, "rev-vdW-DF2_prefactor_over_the_top_at_300_°C_per_s": "2.5e+13", "log10_rate_constant_per_s": {"rev-vdW-DF2": [9.5, 10.2, 10.8], "r²SCAN+rVV10": [8.3, 9.2, 9.9], "optB88-vdW": [9.2, 10.0, 10.6], "RPBE": [8.9, 9.8, 10.4], "range": [1.2, 1.0, 0.9], "range_without_RPBE": [1.2, 1.0, 0.9]}}, "backward": {"rev-vdW-DF2_zero_point_change_to_the_top_eV": -0.05, "rev-vdW-DF2_prefactor_over_the_top_at_300_°C_per_s": "8.9e+12", "log10_rate_constant_per_s": {"rev-vdW-DF2": [10.2, 10.7, 11.1], "r²SCAN+rVV10": [9.7, 10.3, 10.7], "optB88-vdW": [9.9, 10.5, 10.9], "RPBE": [9.9, 10.5, 10.9], "range": [0.5, 0.4, 0.4], "range_without_RPBE": [0.5, 0.4, 0.4]}}}, "in_rev-vdW-DF2": {"apart": {"SiHCl2*": "Si to 2 Ru; H to 1 Ru", "SiCl2*": "Si to 2 Ru and 2 Si", "H*": "H to 1 Ru"}, "along_the_path": {"before": {"eV_against_the_top_on_the_structures_mesh": -0.42, "parting_Si2–H3_Å": 1.76, "bonded": "Si to 2 Ru; H to 1 Ru"}, "top": {"eV_against_the_top_on_the_structures_mesh": 0.0, "parting_Si2–H3_Å": 3.47, "bonded": "Si to 2 Ru and 2 Si; H to 1 Ru"}, "after": {"eV_against_the_top_on_the_structures_mesh": -0.22, "parting_Si2–H3_Å": 4.48, "bonded": "Si to 2 Ru and 2 Si; H to 1 Ru"}}, "at_the_top": {"bonds_to_the_slab_Å": {"Si2–Ru(s)": [2.39, 2.46], "Si2–Si(s)": [2.91, 2.91], "H3–Ru(s)": [1.7]}, "own_bonds_Å": {"Cl1–Si2": 2.09, "Si2–Cl4": 2.09}, "bader_charge_e": -0.03, "bader_charges_e": {"Cl1": -0.72, "Si2": 1.56, "H3": -0.14, "Cl4": -0.72}, "work_function_eV": {"clean": 5.14, "with_it": 5.54}, "d_band_centre_of_the_bonded_atoms_when_clean_eV": -1.33, "largest_move_of_a_slab_atom_Å": 0.15, "wavenumbers_cm-1": "465i 46 52 65 126 138 194 239 244 488 507 1563", "structure_Å": "Cl1 0.00 0.00 3.23; Si2 1.28 -0.99 1.90; H3 3.25 1.79 1.26; Cl4 2.64 -1.86 3.23; Si(s) -0.38 0.36 -0.07; Si(s) 3.11 -2.11 -0.07; Ru(s) 2.17 0.27 -0.02; Ru(s) 0.50 -2.10 -0.07; Ru(s) 3.83 2.61 -0.10"}}, "run_times": ["a search for a fragment's poses with the learned potential PET-MAD (68 atoms): 302 s on 16 vCPUs (AMD EPYC).", "a search for a step's saddles with the learned potential PET-MAD (68 atoms): 1,026 s on 16 vCPUs (AMD EPYC).", "rev-vdW-DF2 search for a saddle and its ends in our DFT code, with the learned potential PET-MAD choosing the steps (68 atoms): 341 s on 16 vCPUs (AMD EPYC).", "rev-vdW-DF2 relaxation of a slab in our DFT code (64 atoms): 22 s on 16 vCPUs (AMD EPYC).", "rev-vdW-DF2 single point on a slab in our DFT code, with a search for lower electronic states, 3 runs (64 to 68 atoms): 13 to 235 s each on 16 vCPUs (AMD EPYC).", "r²SCAN+rVV10 single point on a slab in our DFT code, with a search for lower electronic states, 2 runs (64 to 68 atoms): 57 to 182 s each on 16 vCPUs (AMD EPYC, Intel Xeon).", "optB88-vdW single point on a slab in our DFT code, with a search for lower electronic states, 2 runs (64 to 68 atoms): 25 to 35 s each on 16 vCPUs (AMD EPYC).", "RPBE single point on a slab in our DFT code, with a search for lower electronic states, 2 runs (64 to 68 atoms): 15 to 32 s each on 16 vCPUs (AMD EPYC).", "searches for saddles and their ends with a learned potential, and not DFT (68 atoms): 19 s on one shared H100.", "rev-vdW-DF2 force constants of an adsorbate by finite differences in our DFT code (68 atoms): 287 s on 16 vCPUs (AMD EPYC)."]}